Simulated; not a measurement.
{"formula": "Li2SiO3", "space_group": "Cmc2_1", "property": "relaxed structure and ground state", "method": {"name": "rev-vdW-DF2", "program": "VASP 6.6.1", "in_general": "The crystal is relaxed with density functional theory in VASP, a plane-wave PAW code, using rev-vdW-DF2, a nonlocal van der Waals functional, with spin. DFT starts from a learned potential's guess (PET-MAD or PET-OMat) where that lies near the starting structure, and from the starting structure too where the guess goes far. A few collinear magnetic orders are tried wherever a moment survives, and the relaxation keeps the starting symmetry unless such an order lowers it. All this is at 0 K, for perfectly ordered crystals, without zero-point energy, spin–orbit coupling or a Hubbard U. VASP gives the energies, forces and stresses, and our own optimiser moves the atoms and the cell, with the stress corrected for the finite cutoff."}, "values": {"volume_Å3_per_atom": 9.91, "density_g_per_cm3": 2.51, "formation_energy_eV_per_atom": -2.662, "band_gap_eV": 5.24, "least_direct_gap_eV": 5.54, "magnetic_order": "none"}, "structure": {"cell": {"a": 9.4, "b": 5.389, "c": 4.696}, "sites": [["Li", "8b", 0.1738, 0.1566, 0], ["Si", "4a", 0, 0.3277, 0.4955], ["O", "4a", 0, 0.3827, 0.8514], ["O", "8b", 0.1457, 0.1898, 0.412]], "relaxed_in": "rev-vdW-DF2", "starting_structure": "a measured one from the Crystallography Open Database", "before_relaxation": {"space_group": "Cmc2_1", "cell": {"a": 9.394, "b": 5.404, "c": 4.649}, "sites": [["Li", "8b", 0.1737, 0.1551, 0], ["Si", "4a", 0, 0.3297, 0.4936], ["O", "4a", 0, 0.3857, 0.8485], ["O", "8b", 0.1446, 0.1923, 0.4132]]}}, "measured": ["Measured at 298 K: a = 9.394 Å, b = 5.404 Å and c = 4.649 Å (Arima et al., Journal of the Ceramic Society of Japan, 2023; COD 1572506). The relaxed volume is 0.8% larger. In the measured cell, the relaxed fractional coordinates put every atom within 0.02 Å of its measured place."], "notes_on_the_results": {"notes": ["Relaxed Li₂SiO₃: space group Cmc2_1, 12 atoms in the primitive cell, 9.91 Å³ per atom, 2.51 g/cm³", "Neighbours: Li has 4 O (2 at 1.93, 1 at 1.96 and 1 at 2.15 Å) [LiO₄ tetrahedron, uneven bonds, angles 100 to 119°; 1 more O at 2.78 Å]. Si has 4 O (2 at 1.61 and 2 at 1.70 Å) [SiO₄ tetrahedron, angles 103 to 117°]. O1 has 2 Si at 1.70 Å (124° apart) and 2 Li at 2.15 Å. O2 has 1 Si at 1.61 Å and 3 Li (2 at 1.93 and 1 at 1.96 Å). The shortest Li–Li distance is 2.89 Å, Li–Si 2.99 Å and Si–Si 2.99 Å.", "Formation energy: −2.662 eV per atom, from bcc Li (space group Im-3m), Si (space group Fd-3m) and O₂ molecules.", "Magnetism: no moments survive from a start with parallel spins.", "Band gap (rev-vdW-DF2): 5.24 eV, indirect, from the zone-boundary point k = (0, 0, 0.5) to Γ. The least direct gap is 5.54 eV, at Γ. Here k is in the reciprocal axes of the conventional cell."]}, "run_times": {"this_calculation": ["VASP, rev-vdW-DF2 single point, 2 runs (12 atoms): 33 s (48 k-points, spin-polarised, light settings) and 45 s (200 k-points) on 16 vCPUs (Intel Xeon).", "The learned potential PET-OMat, finite-difference Hessian to precondition DFT's relaxation (12 atoms): 10 s on 4 vCPUs (Intel Xeon).", "VASP, rev-vdW-DF2 relaxation (12 atoms, 48 k-points, 3 steps): 61 s on 16 vCPUs (AMD EPYC).", "VASP, rev-vdW-DF2 single point with band energies (12 atoms, 96 k-points, bands at 137 k-points): 78 s on 16 vCPUs (AMD EPYC).", "Together these used 59 vCPU-minutes."]}}